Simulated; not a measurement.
{"property": "capture of carriers at a defect's level", "host": "monoclinic HfO₂", "formula": "HfO2", "space_group": "P2_1/c", "defect": "Mg on a site of Hf next to Y on a site of Hf", "symbol": "Mg_Hf–Y_Hf", "level": "(-2/-3)", "method": "Every value is calculated by DFT, and not measured, in our plane-wave PAW DFT code. Each is under its method's name: the screened hybrid HSE06; DD-r²SCAN, which is r²SCAN with a share of 1/ε∞ = 0.22 of unscreened exact exchange; the middle-range hybrid HISS; or plain r²SCAN, whose gap is too narrow. The cell has 144 sites, on r²SCAN's lattice, with one mean-value k-point and smooth cutoffs centred on 510 eV (HSE06 and HISS) and 540 eV (DD-r²SCAN and r²SCAN). Each charge's start came from a search of many sites, shapes and spins in r²SCAN and HSE06, on an earlier build. HSE06 relaxed those starts. To find two states that a downhill path joins, one charge's structure is then given the other charge and relaxed. Each method relaxed both states at those spins, and followed each along the line through the minima, with closed shells kept unpolarised. Lower electronic states were searched for at both minima's structures, and not at the other points. The points take a looser SCF tolerance than the default, which moved a test's energy by under 0.2 meV. Where the carrier leaves its orbital on the defect, the difference of the two curves is extended as a straight line. Levels have Kumagai and Oba's correction (Phys. Rev. B 89, 195205), and count from that method's own band edges. The ions beyond the cell are added, as a second vibration that a point charge displaces, to the relaxation energies, Huang–Rhys factors, light, barriers and cross-sections. Cross-sections follow Alkauskas, Yan and Van de Walle (Phys. Rev. B 90, 075202), on each method's anharmonic curves. All take HSE06's electron–phonon coupling with the bands within 26 meV of the edge, uncorrected for the cell's charge, and a point charge's Sommerfeld factor at HSE06's harmonic mean mass. That analysis is by our own code. There is no spin–orbit coupling, dispersion term, vibrational entropy or narrowing of the gap by vibrations.", "lab_check": {"result": "This kind missed most of the marks that were set before it was compared with measurements. Only its levels passed. The figures are HSE06's, mostly for Si, Ge and GaN, and no gate oxide or silicon nitride was checked.", "levels": "Passed in HSE06 and DD-r²SCAN, and missed in the other two. 55 of 57 were found, and missed by 0.13 eV on average (10% of the gap), and by up to 0.67. DD-r²SCAN's missed by 0.13, HISS's by 0.18 and r²SCAN's by 0.28. Differences within a host missed by 0.14 eV, which is 90% of their mean size, though those over 0.2 eV had the right sign in 93% of pairs. The only three in oxides (Ga₂O₃ and ZnO) were all about 0.4 eV too shallow (34 to 71% of their depth). HSE06's gaps of GaN and AlN are 8% too narrow, and the other hybrids' 5 to 16% too wide. Oxides' gaps may be further off.", "relaxation_energies": "Missed. 20 were too large by 0.17 eV on average (53% of the measured mean), as an offset and not a factor, and the other hybrids' were larger still. In GaN about 0.07 eV of that comes from how the measured ones are defined. Changes within a host were good to 28%, and those over 0.1 eV had the right sign in 96% of pairs. Ten phonon energies were 37% too low, largely as they leave out the ions beyond the cell.", "light": "Missed. All 16 energies were too low, by 0.45 eV on average (17%; DD-r²SCAN's missed by 12% and HISS's by 11%) and by up to 1.3 in ZnO, though changes over 0.2 eV within a host all had the right sign. Ten widths in GaN were within 11% on average, but their order was unreliable.", "cross_sections": "Missed badly. 30 of 44 got a value. The 16 that release under three times their relaxation energy were off by a median factor of 10, and by up to 10⁵. The other 14 were off by a median factor of about 6,000, and by up to 10¹⁰ or more, nearly all too low, as were all 7 at attractive centres.", "barriers": "Missed. The cross-sections' own had a value for only 11, which missed by 0.02 eV on average, or as much as their size. Of the 16 classical barriers on the curves, 8 were under 0.1 eV, and the rest were 0.12 to 2.3 eV. So a high barrier or a small cross-section here doesn't show that the real capture is slow."}, "known_error": "A random sample, of 69 levels of 25 defects, was repeated in HSE06 in a cell about twice as large, at one k-point. In gaps over 2 eV the levels moved by 0.3% of the gap on average, the relaxation energies by 1.5% of their mean and the barriers by 5% of theirs. In narrower gaps those were 1.3%, 7% and 27%, the last mostly in a few cases. Cross-sections typically moved under twofold, but at worst by over 10⁵ (in Ge). By the later, fuller set of those repeats, about one in nine distances between the minima, and one in seven Huang–Rhys factors, moved by 10% or more. Searching 26 crossings in all coordinates changed their barriers by about 20% of their mean, and lowered 5 by over 0.1 eV. In a small cell, VASP's HSE06 repeated 172 sums of the two relaxation energies to 0.3% of their mean in the wider gaps, and to 0.5% in the narrower. In one more it ended in another electronic state, and was 55% higher. A barrier that rests on an extended curve is rough. Searching 61 defects again, with three times the random moves, found a lower state at 7 of their 183 stable charges (4%).", "definitions": "Q is the mass-weighted distance along the straight line from the higher charge's minimum (x = 0) to the lower's (x = 1). A charge's relaxation energy is its energy at the other's structure above its own minimum. Its phonon energy is from the cell's curvature along Q about that minimum, and its Huang–Rhys factor counts the phonons in its relaxation. A barrier on the curves is the least classical energy at which the two states meet, with the carrier at its band's edge. Tunnelling or a crossing off the line can make a real activation energy far lower, and a repulsive centre's field adds to it. Marcus's is (released − λ)²/4λ, for the mean relaxation energy λ, where the two are within twofold. A capture is inverted if it releases more than the final charge's relaxation energy. Light's energies are vertical ones, between the level and that band's edge. They're given where they lie in the gap and both charges keep the carrier on the defect, and don't show that it glows. A width is at half height, for a Gaussian. It takes one vibration along the line for all those in the cell, and so is narrower than they would give wherever soft and stiff ones both take part. A cross-section is for direct capture by many phonons alone, into one final structure, and is the coefficient over √(3kT/m), with the density-of-states mass. It leaves out capture through excited or hydrogen-like states, other vibrations, Auger capture and light, so a real one can be far larger. The carrier is taken to be in its band, though many oxides trap holes by themselves. A host's atom between the sites, with an empty site beside it, has sometimes just swung aside by about 1 Å, with its bonds whole. A small v is a vacancy.", "notes_with_values_in_HSE06_unless_they_name_another_method": ["In this host HSE06 traps a hole with no defect, about 0.11 eV from its band's edge. So a defect binds one only by as much as its level is deeper than that.", "Some of these results are doubtful; see the notes after them."], "band_gap_eV": {"HSE06": 5.72, "DD-r²SCAN": 6.58, "HISS": 6.58, "r²SCAN": 4.59}, "level_above_valence_band_eV": {"HSE06": 1.13, "DD-r²SCAN": 1.63, "HISS": 1.71, "r²SCAN": 0.54}, "distance_between_the_minima_u½Å": {"HSE06": 2.74, "DD-r²SCAN": 2.85, "HISS": 2.94, "r²SCAN": 2.34}, "longest_move_of_an_atom_Å": {"HSE06": 0.17, "DD-r²SCAN": 0.18, "HISS": 0.19, "r²SCAN": 0.12}, "part_of_each_relaxation_energy_from_ions_beyond_the_cell_eV": 0.28, "states": [{"charge": -2, "net_spin_μB": 1, "structure_in_HSE06": "One Mg lies on a 7-fold site of Hf, with 7 O at 2.07 to 2.39 Å. One Y lies on a 7-fold site of Hf, with 7 O at 2.17 to 2.37 Å. Those two atoms are 4.00 Å apart.", "relaxation_is_a_rough_one_from_an_extended_curve_in": "HSE06, DD-r²SCAN and r²SCAN", "relaxation_energy_eV": {"HSE06": 0.97, "DD-r²SCAN": 1.24, "HISS": 1.37, "r²SCAN": 0.53}, "phonon_energy_meV": {"HSE06": 32, "DD-r²SCAN": 33, "HISS": 34, "r²SCAN": 20}, "Huang_Rhys_factor": {"HSE06": 25.0, "DD-r²SCAN": 33.0, "HISS": 36.0, "r²SCAN": 16.0}}, {"charge": -3, "net_spin_μB": 0, "structure_in_HSE06": "One Mg lies on a 7-fold site of Hf, with 7 O at 2.02 to 2.56 Å. One Y lies on a 7-fold site of Hf, with 7 O at 2.16 to 2.36 Å. Those two atoms are 3.96 Å apart.", "relaxation_energy_eV": {"HSE06": 1.43, "DD-r²SCAN": 1.53, "HISS": 1.62, "r²SCAN": 0.94}, "phonon_energy_meV": {"HSE06": 38, "DD-r²SCAN": 38, "HISS": 39, "r²SCAN": 33}, "Huang_Rhys_factor": {"HSE06": 34.0, "DD-r²SCAN": 36.0, "HISS": 38.0, "r²SCAN": 23.0}}], "electron_capture": {"reaction": "Mg_Hf–Y_Hf(-2) + e⁻ → Mg_Hf–Y_Hf(-3)", "centre": "repulsive", "energy_released_eV": {"HSE06": 4.59, "DD-r²SCAN": 4.95, "HISS": 4.87, "r²SCAN": 4.05}, "Marcus's_barrier_eV": {"HSE06": 2.4, "DD-r²SCAN": 2.29, "HISS": 1.89, "r²SCAN": "over 2.5"}, "emitted_light_eV": {"HSE06": 3.16, "DD-r²SCAN": 3.42, "HISS": 3.24, "r²SCAN": 3.11}, "its_width_at_0_K_eV": {"HSE06": 0.6, "DD-r²SCAN": 0.61, "HISS": 0.62, "r²SCAN": 0.55}, "absorbed_light_that_frees_the_carrier_eV": {"HISS": 6.24}, "doubts_on_the_cross_section": "In HSE06 the capture releases over three times its relaxation energy, where one vibration gives far too little, and other routes usually take over.", "direct_multiphonon_cross_section_at_300_K_cm²": {"HSE06": "under 1e-24", "DD-r²SCAN": "under 1e-24", "HISS": "under 1e-24", "r²SCAN": "under 1e-24"}, "in_HSE06": {"coupling_eV_per_u½Å": 0.011, "coupling_taken_at": "Mg_Hf–Y_Hf(-2)", "Sommerfeld_factor_at_300_K": 0.00016}}, "hole_capture": {"reaction": "Mg_Hf–Y_Hf(-3) + h⁺ → Mg_Hf–Y_Hf(-2)", "centre": "attractive", "energy_released_eV": {"HSE06": 1.13, "DD-r²SCAN": 1.63, "HISS": 1.71, "r²SCAN": 0.54}, "barrier_rests_on_an_extended_curve_in": "HSE06, DD-r²SCAN, HISS and r²SCAN", "barrier_on_the_curves_eV": {"HSE06": 0.01, "DD-r²SCAN": 0.04, "HISS": 0.01, "r²SCAN": 0.0}, "Marcus's_barrier_eV": {"HSE06": 0.0, "DD-r²SCAN": 0.01, "HISS": 0.01, "r²SCAN": 0.01}, "emitted_light_eV": {"HISS": 0.34}, "absorbed_light_that_frees_the_carrier_eV": {"HSE06": 2.56, "DD-r²SCAN": 3.16, "HISS": 3.33, "r²SCAN": 1.48}, "doubts_on_the_cross_section": "A value over 1.4e-14 cm² passes what s-wave scattering allows at 300 K, so it only shows that the capture is very fast.", "direct_multiphonon_cross_section_at_300_K_cm²": {"HSE06": 8.2e-12, "DD-r²SCAN": 3.6e-12, "HISS": 7e-12, "r²SCAN": 8.5e-12}, "its_range_among_the_hybrids_in_decades": 0.4, "in_HSE06": {"coupling_eV_per_u½Å": 0.083, "coupling_taken_at": "Mg_Hf–Y_Hf(-2)", "Sommerfeld_factor_at_300_K": 45.0, "coefficient_at_300_K_cm³_per_s": 5.4e-05, "cross_section_cm²": {"150 K": 1.6e-11, "450 K": 5.3e-12}, "its_activation_energy_near_300_K_eV": -0.03}}, "agreement_between_methods": {"the_level_lies": {"in the gap's lower half": "HSE06, DD-r²SCAN, HISS and r²SCAN"}, "the_lower_barrier_on_the_curves_is": {"the hole's": "HSE06, DD-r²SCAN, HISS and r²SCAN"}, "the_electron's_capture_is": {"inverted": "HSE06, DD-r²SCAN, HISS and r²SCAN"}, "the_hole's_capture_is": {"inverted": "HSE06, DD-r²SCAN, HISS and r²SCAN"}, "range_of_λ_among_the_hybrids_as_percent_of_its_mean": 22}, "atoms_in_HSE06": {"orbital_that_takes_the_carrier": "By Löwdin's projections at x = 0.5 and one k-point, which can make like atoms differ, it has 61% on O2 (mostly p), 7% on O11 (mostly p), 6% on O14 (mostly p) and 6% on O1 (mostly p), and 3% on the half of the atoms that is furthest from the defect.", "bonds_and_near_distances_that_change_most_Å_from_-2_to_-3": ["Hf1–O2 2.168 → 1.975", "Hf2–O2 2.224 → 2.052", "O13–Mg1 2.388 → 2.559", "O15–Hf1 2.157 → 2.309", "O4–Mg1 2.131 → 2.257", "Hf2–O16 2.107 → 2.191"], "columns": "atom | place at x = 0, in Å from the defect's middle | move to x = 1, in Å | moments at x = 0 and 1, in μB | Bader charges likewise", "nearest_atoms": ["Mg1 | -0.25 1.48 1.32 | 0.15 -0.08 0.03 | 0.01 0.00 | 1.77 1.77", "Y1 | 0.25 -1.48 -1.32 | 0.00 -0.01 -0.01 | 0.00 0.00 | 2.26 2.25", "O1 | 1.00 2.93 0.54 | -0.03 0.05 0.00 | 0.04 0.00 | -1.39 -1.40", "O2 | 1.47 0.36 1.54 | 0.13 0.00 0.04 | 0.79 0.00 | -0.87 -1.40", "O3 | -0.94 0.09 -0.13 | 0.02 0.00 0.01 | 0.00 0.00 | -1.44 -1.44", "O5 | 2.12 -0.43 -0.98 | 0.01 -0.04 -0.05 | 0.03 0.00 | -1.36 -1.37", "O6 | 0.59 2.12 3.24 | 0.01 0.00 -0.01 | 0.00 0.00 | -1.38 -1.39", "O7 | 1.45 -3.16 -2.07 | 0.00 -0.01 -0.02 | 0.00 0.00 | -1.37 -1.37", "O8 | -0.45 -0.01 -2.83 | 0.00 0.00 0.00 | 0.00 0.00 | -1.42 -1.42", "O9 | -1.29 -0.13 2.50 | 0.00 -0.01 0.01 | 0.01 0.00 | -1.41 -1.42", "O10 | -1.36 -2.73 -0.28 | -0.02 0.00 -0.01 | 0.00 0.00 | -1.42 -1.42", "O11 | 1.05 -2.19 0.71 | 0.00 -0.07 -0.06 | 0.05 0.00 | -1.35 -1.37", "O12 | -0.92 -2.64 -3.02 | 0.00 0.00 0.00 | 0.00 0.00 | -1.42 -1.42", "O13 | -1.40 2.61 -0.45 | -0.02 0.02 -0.03 | 0.00 0.00 | -1.41 -1.40", "Hf1 | 2.81 -1.20 0.82 | -0.08 0.09 0.04 | 0.01 0.00 | 2.75 2.73", "Hf2 | 2.27 1.08 3.49 | -0.02 -0.06 -0.07 | 0.01 0.00 | 2.75 2.75", "O14 | 1.14 -0.51 4.10 | -0.02 0.01 0.09 | 0.04 0.00 | -1.35 -1.37", "O15 | 3.82 -2.69 -0.35 | 0.02 -0.02 -0.01 | 0.00 0.00 | -1.41 -1.42", "O16 | 2.95 2.51 4.88 | 0.00 -0.01 -0.01 | 0.00 0.00 | -1.41 -1.42"]}, "curves_in_HSE06": {"columns": "x | Q in u½Å | the cell's energy in eV above its own minimum, of Mg_Hf–Y_Hf(-2) | of Mg_Hf–Y_Hf(-3). Brackets mark a point that the curve leaves out, as one charge's electrons are changing their state there or before it, and a dash one that wasn't obtained.", "points": ["-1.66 | -4.56 | 2.606 | 7.012", "-1.22 | -3.35 | 1.402 | 5.041", "-0.80 | -2.20 | 0.602 | 3.433", "-0.40 | -1.10 | 0.148 | 2.149", "0.00 | 0.00 | 0.000 | 1.143", "0.25 | 0.69 | 0.056 | 0.661", "0.50 | 1.37 | 0.211 | 0.303", "0.75 | 2.06 | 0.417 | 0.078", "1.00 | 2.74 | (0.567) | 0.000", "1.34 | 3.67 | (0.784) | 0.154", "1.66 | 4.55 | (1.246) | 0.618", "1.98 | 5.42 | – | 1.419", "2.30 | 6.30 | – | 2.622"]}, "host_crystal": {"primitive_cell_Å": ["5.1136 0.0000 -0.0068", "0.0000 5.1816 0.0000", "-0.8647 0.0000 5.2237"], "supercell_matrix": [[-1, 2, -1], [1, 2, 1], [2, -1, -1]], "nearest_image_Å": 12.4, "means_over_directions_in_r²SCAN": {"optical_permittivity": 4.55, "static_permittivity": 17.6, "mean_longitudinal_optical_phonon_meV": 83}, "masses_of_one_band_and_valley_in_HSE06": {"electron": {"density_of_states": 1.6, "harmonic_mean": 1.3}, "hole": {"density_of_states": 3.1, "harmonic_mean": 2.7}}}, "notes_on_the_results": {"notes_with_values_in_HSE06_unless_they_name_another_method": ["This Mg_Hf–Y_Hf(-2) lies 0.14 eV above the lowest that was found at that charge, and so is metastable. The level between the two charges' lowest states is at 1.27 eV from the valence band's edge.", "Mg_Hf–Y_Hf(-2) is never the lowest charge (a negative U), by at least 0.35 eV: -1 and -3 are equal at 1.63 eV from the valence band's edge.", "In the search for starts this pair at -2 and -3 lay above its separated parts at every Fermi level, so there it isn't bound, and would last only while they can't move.", "In HISS the carrier changes its orbital on the defect between the minima. The curves keep to one orbital, so barriers beyond that change are less sure."]}, "run_times": ["HSE06 relaxation and search for lower electronic states in our DFT code, 4 runs (144 atoms): 34 to 53 s each on one H100.", "HSE06 in our DFT code: both charges' relaxations, the points of both curves, and the searches for lower electronic states (144 atoms): 254 s on one H100.", "HSE06 relaxation of the perfect supercell, and band edges in the primitive cell, in our DFT code (144 atoms): 19 s on one H200.", "HSE06 electron–phonon couplings with the band edges in our DFT code (144 atoms): 176 s on one H100.", "DD-r²SCAN in our DFT code: both charges' relaxations, the points of both curves, and the searches for lower electronic states (144 atoms): 296 s on one H100.", "DD-r²SCAN relaxation of the perfect supercell, and band edges in the primitive cell, in our DFT code (144 atoms): 17 s on one H200.", "HISS in our DFT code: both charges' relaxations, the points of both curves, and the searches for lower electronic states (144 atoms): 396 s on one H100.", "HISS relaxation of the perfect supercell, and band edges in the primitive cell, in our DFT code (144 atoms): 49 s on one H200.", "r²SCAN in our DFT code: both charges' relaxations, the points of both curves, and the searches for lower electronic states (144 atoms): 1,394 s on 32 vCPUs (Intel Xeon 6975P-C).", "r²SCAN relaxation of the perfect supercell, and band edges in the primitive cell, in our DFT code (144 atoms): 20 s on 32 vCPUs (AMD EPYC)."]}